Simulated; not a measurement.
{"molecule": "ZrF4", "what": "The cross section and rate for the ionisation of zirconium tetrafluoride by electrons, with its polarisability, in the gas", "formula": "F4Zr", "about": "Each species is calculated as one molecule in vacuum, in its lowest form found. Molecules are chosen to fill series, and some have never been made.", "series": ["The ions of MF4, in the gas", "The ions of ZrF3X, in the gas", "The ions of ZrX4, in the gas", "The ions of ZrH₄₋ₙFₙ, in the gas", "The ions of ZrMe₄₋ₙFₙ, in the gas", "The ions of ZrFₙ, in the gas", "The ions of ZrF₄₋ₙClₙ, in the gas", "The ions of ZrF₄₋ₙ(NH2)ₙ, in the gas", "The ions of ZrF₄₋ₙ(NMe2)ₙ, in the gas", "The ions of ZrF₄₋ₙ(OH)ₙ, in the gas"], "method": {"structure": "The lowest form found of the neutral, a singlet, from starts that the learned potential OrbMol-v2 proposed. It was relaxed in ωB97X-D3(BJ), in PySCF.", "cross_section": "The binary-encounter-Bethe (BEB) model of Kim and Rudd (Phys. Rev. A 50, 3954), a formula with no fitted constant, on the binding and kinetic energies of Hartree–Fock orbitals from PySCF 2.15.1. Those are in def2-TZVP. The level with the largest share (100%) of the orbital that ωB97X-D3(BJ)'s ion lacks is moved to ωB97M-V's vertical ionisation energy, as is any that lies above that, and the others keep Hartree–Fock's energies, which are often too deep. The rates depend strongly on those levels, so they're rougher than the peak. It's the total over all the ions that a collision gives, but leaves out excitation followed by autoionisation. Orbitals of like energies are listed together. Atoms beyond Ne have that basis uncontracted, and SBKJC core potentials, after Huo and Kim (Chem. Phys. Lett. 319, 576). Ionisation from those cores is left out.", "on_G₀W₀'s_levels": "The same sum, on ωB97X-D3(BJ)'s orbitals in that basis, with their binding energies from PySCF's G₀W₀ (density-fitted, by analytic continuation), and with no level moved. Each estimates a band of the photoelectron spectrum, without spin–orbit coupling, though beyond about 20 eV a real band often breaks up into satellites. Levels that DFT puts deeper than 40 eV only keep DFT's energies, and are marked so. A level's make-up is Löwdin's, in the free atoms' orbitals.", "dipole_and_polarisability": "ωB97M-V without its VV10 term, in PySCF, with all electrons in x2c-TZVPPall and diffuse functions. The polarisability is the electronic part alone, from the dipole in small static fields."}, "checks_against_measurements": ["On 1 measured peak cross section of a transition metal's compound, BEB on Hartree–Fock's levels is off by 0.30 Å² (2.0%), but that is too few to judge. BEB on G₀W₀'s levels is off by 9.7%.", "The rates, and the cross sections away from the peak, aren't checked.", "On 23 measured first photoelectron bands of transition metals' compounds (mostly closed shells), G₀W₀ is off by a mean of 0.25 eV (2.6%) and at most 0.7 eV, which passes the limit of 5% that was set beforehand. Their deeper levels aren't checked.", "On 16 measured polarisabilities (of hydrides, halides, three metallocenes and OsO4), ωB97M-V is off by a mean of 0.31 Å³ (3.6%), which passes the limit of 6% that was set beforehand, as do its trends. It had no case like this one, so this counts as unchecked."], "vertical_ionisation_energy_eV": {"ωB97M-V": 15.06, "PBE0-D3(BJ)": 14.48, "r²SCAN-D4": 13.85, "B2GP-PLYP-D3(BJ)": 15.05, "CCSD(T)": 15.37}, "Hartree–Fock_orbitals_[binding_eV,kinetic_eV,electrons]": [[17.6, 83.6, 12, "moved to the ionisation energy"], [18.5, 78.3, 6], [18.9, 79.0, 6], [40.5, 89.0, 6], [42.6, 106.3, 2], [46.3, 59.7, 6], [71.8, 27.8, 2], [715.5, 1013.4, 8]], "BEB_cross_section_Å²": {"20 eV": 0.944, "30 eV": 3.23, "50 eV": 5.69, "70 eV": 6.88, "100 eV": 7.5, "200 eV": 7.03, "500 eV": 4.71, "1000 eV": 3.01}, "its_peak": {"eV": 118, "Å²": 7.57}, "BEB_rate_coefficient_for_Maxwellian_electrons_m³_per_s": {"kT = 2 eV": {"value": 1.8e-17, "with_the_methods'_highest_and_lowest_ionisation_energies": [1.5e-17, 3.4e-17]}, "kT = 3 eV": {"value": 3.1e-16, "with_the_methods'_highest_and_lowest_ionisation_energies": [2.8e-16, 4.9e-16]}, "kT = 5 eV": {"value": 3.7e-15, "with_the_methods'_highest_and_lowest_ionisation_energies": [3.5e-15, 4.9e-15]}, "kT = 10 eV": {"value": 3e-14, "with_the_methods'_highest_and_lowest_ionisation_energies": [2.9e-14, 3.6e-14]}}, "on_G₀W₀'s_levels": {"G₀W₀_levels_[binding_eV,kinetic_eV,electrons,make-up]": [[15.3, 85.4, 12, "98% F 2p"], [16.1, 85.3, 2, "95% F 2p"], [16.5, 77.0, 10, "84% F 2p"], [35.7, 102.2, 6, "77% F 2s"], [36.7, 107.6, 2, "90% F 2s"], [40.6, 47.7, 6, "80% Zr 4p", "DFT's"], [63.0, 27.8, 2, "98% Zr 4s", "DFT's"], [673.9, 1012.9, 8, "100% F 1s", "DFT's"]], "BEB_cross_section_Å²": {"20 eV": 1.24, "30 eV": 3.71, "50 eV": 6.41, "70 eV": 7.67, "100 eV": 8.3, "200 eV": 7.69, "500 eV": 5.11, "1000 eV": 3.26}, "its_peak": {"eV": 115, "Å²": 8.35}, "BEB_rate_coefficient_for_Maxwellian_electrons_m³_per_s": {"kT = 2 eV": 2e-17, "kT = 3 eV": 3.7e-16, "kT = 5 eV": 4.4e-15, "kT = 10 eV": 3.5e-14}, "agreement": "Its first level, at 15.33 eV, is 2% above ωB97M-V's vertical ionisation energy without its spin–orbit shift. Its peak is 10% above that on Hartree–Fock's levels, and its rate at kT = 3 eV is 19% above theirs."}, "in_ωB97M-V": {"dipole_moment_D": 0.0, "mean_polarisability_Å³": 5.2}, "atoms_in_ωB97X-D3(BJ)_Å": "Zr 0.000 0.000 0.000; F -0.245 1.362 -1.302; F 0.978 0.695 1.473; F 0.961 -1.448 -0.768; F -1.697 -0.609 0.597", "run_times": ["ωB97X-D3(BJ) relaxations of a neutral species, with its vibrations, and its single points in four functionals and with spin–orbit coupling, and its ions at that structure, its Hartree–Fock orbitals and its dipole in small fields, in PySCF (5 atoms): 419 s on 4 vCPUs (AMD EPYC).", "ωB97X-D3(BJ) single points of a neutral and its cation, with the neutral's Hartree–Fock orbitals and G0W0 levels, in PySCF (5 atoms): 68 s on 4 vCPUs (Intel Xeon)."]}